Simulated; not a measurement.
{"formula": "PtAt2Br2", "space_group": "Cmmm", "property": "spin–orbit splittings at the band edges", "method": {"name": "r²SCAN with spin–orbit coupling", "program": "dft", "known_error": "In our tests on 11 semiconductors with no atom heavier than tellurium, r²SCAN's split-off energies were typically 5% under the measured ones (in Carrier and Wei, arXiv:cond-mat/0403409), while its gaps are usually too narrow, and its spin splittings have had only one test against measurement (Sakano et al., arXiv:1205.3005)."}, "notes": ["The bands, and so the gap, were made self-consistent with spin–orbit coupling, with no atom moved.", "The remaining notes are on the crystal's structure and ground state.", "Nearly all the compounds of At from which the hull is built are copies of like elements' compounds, so a missing competing phase is likelier than usual.", "Spin–orbit coupling, left out unless a result names it, is strong in At. In our r²SCAN tests it raised four astatides' formation energies by 0.2 eV per At atom, lowered KAtF₄'s by as much, and narrowed the astatides' gaps by up to 0.9 eV.", "With spin–orbit coupling a gap in r²SCAN+rVV10 is usually too narrow, so it needn't be nearer the real one than the gap without."], "caution": "The crystal's structure or ground state is in some doubt; see the notes after the results.", "structure": {"cell": {"a": 8.359, "b": 9.146, "c": 4.094}, "sites": [["Pt", "2a", 0, 0, 0], ["At", "4j", 0, 0.2048, 0.5], ["Br", "4g", 0.2981, 0, 0]], "relaxed_in": "r²SCAN+rVV10", "starting_structure": "a guess, made by putting other elements into another crystal's structure, with its cell estimated from like compounds, by learned potentials and a fit to DFT's volumes"}, "values": {"r²SCAN_gap_without_the_coupling_eV": 0.24, "r²SCAN_gap_with_the_coupling_eV": 0.0}, "ground_state": {"method": "r²SCAN+rVV10", "program": "dft", "energy_above_hull_meV_per_atom": 0, "magnetic_order": "none"}, "notes_on_the_results": {"notes": ["With the coupling any gap is under 0.05 eV in this functional, so there are no band edges to tell of.", "HSE06 with the coupling keeps a gap, of 0.15 eV.", "The remaining notes are on the crystal's structure and ground state.", "In r²SCAN+rVV10, a gap as narrow as this crystal's is often half the real one, or less.", "Spin–orbit coupling takes the ground state's density of states at the Fermi level from 0.00 to 0.05 per eV per atom."]}, "run_times": {"this_property": ["r²SCAN single point, 2 runs (5 atoms): 5 s (54 k-points) and 12 s (252 k-points) on 4 vCPUs (Intel Xeon).", "r²SCAN single point with band energies, 4 runs (5 atoms, 144 k-points): from 9 s (bands at 17 k-points) to 20 s (bands at 160 k-points) on 4 vCPUs (Intel Xeon), summing to 51 s.", "r²SCAN+SOC single point with band energies (5 atoms, 120 k-points, with a search for the band edges over many further k-points): 48 s on 16 vCPUs (Intel Xeon).", "Together these used 17 vCPU-minutes."]}}